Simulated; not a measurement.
{"formula": "HfO2", "space_group": "Pbca", "property": "point defect", "of": {"defect": "Sc on Hf's site"}, "method": {"name": "HSE06 supercell at one k-point, with the atoms relaxed from where r²SCAN left them after a search in PBEsol, and corrected for its size, with r²SCAN's changes of energy in a larger supercell of 192 atoms", "program": "VASP 6.6.1, with our DFT code for the band gap and the permittivities, and pydefect 0.10.1 for the correction", "known_error": "Only two deep acceptors' levels were checked, which were 0.06 and 0.13 eV deeper than measured; it binds localised holes less deeply than our study in r²SCAN, by up to 2 eV in the widest gaps; those tests had no larger supercell and no relaxation in the hybrid."}, "notes": ["Charges from +1 to −1 were calculated, in a supercell of 96 atoms whose images lie 10.5 Å apart. There, at one mean-value k-point, away from Γ, VASP relaxed 24 defect structures with PBEsol, and then, with r²SCAN, the best at each charge that the defect held. A relaxation stops, often at its first step in the second functional, once it is predicted to gain under 4 meV more in the first or 8 meV in the second, and that gain is counted. One that runs out of steps may have up to 50 meV left. The size correction (after Kumagai and Oba) uses a static permittivity of 19 to 23 by axis.", "Where Sc has a partly filled d or f shell, its levels are less sure, since its starting structures and spins are r²SCAN's, and a hybrid too can misplace such a shell.", "This Sc has no valence electron left to give once the defect's charge is −1, so at +1 the further holes are on the host's atoms, some of which may have formed a new bond. Only the nearest neighbours are listed, so longer bonds may be left out.", "The remaining notes are on the crystal's structure and ground state.", "The measured crystal that matches it was made under high pressure, and may be only metastable at normal pressure.", "A real form can lie above another if it is made at high pressure or temperature. DFT can also misrank two forms, as r²SCAN puts rutile above anatase, and hcp Co above bcc.", "The gap in r²SCAN is typically 20 to 30% too narrow, by our tests."], "caution": "Some of these results are doubtful; see the notes after them.", "structure": {"cell": {"a": 5.063, "b": 10.012, "c": 5.23}, "sites": [["Hf", "8c", 0.2453, 0.1155, 0.0351], ["O", "8c", 0.0023, 0.0229, 0.7385], ["O", "8c", 0.1275, 0.7102, 0.3742]], "relaxed_in": "r²SCAN", "starting_structure": "a measured one from the Crystallography Open Database"}, "values": {"host_band_gap_eV": 5.97, "stable_charges": [1, -1], "transition_levels": [{"charges": "+1/-1", "above_valence_band_eV": 1.06, "below_conduction_band_eV": 4.91}]}, "ground_state": {"method": "r²SCAN", "program": "our DFT code", "energy_above_hull_meV_per_atom": 15, "magnetic_order": "none"}, "notes_on_the_results": {"notes": ["VASP then relaxed the perfect cell and four of the defect's structures in HSE06, on the same lattice. The perfect cell's atoms moved by up to 0.01 Å, which gained 0.01 eV, and the defect's structures were given the same moves beforehand. The valence-band top is the perfect cell's highest level, moved by r²SCAN's step from its k-point to the true top, and the gap of 6.0 eV is HSE06's by our DFT code. These values leave out spin–orbit coupling, which hardly changes the ground state's gap.", "With r²SCAN, VASP also relaxed the states that are stable or nearly so in a larger supercell, of 192 atoms whose images lie 14.2 Å apart, and corrected them likewise. That changed their energies by −0.02 eV at +1, 0.00 eV at 0 and 0.00 eV at −1. HSE06 wasn't run in that cell, and its energies at those charges are given the same changes.", "As the Fermi level rises through the gap, the defect's charge goes from +1 to −1. (+1/−1) lies 1.06 eV above the valence-band top and 4.91 eV below the conduction-band bottom. It takes more than one electron at once (negative U), and there the charge 0 lies 0.31 eV higher.", "Counting from the valence-band top, the study from r²SCAN's energies, in the same gap, has (+1/0) unsettled at 0.84 eV; (0/−1) at 0.97 eV. That study's energy at a charge of 0 isn't plain r²SCAN's, whose self-interaction tends to spread a carrier. The trapped hole's energy is taken from its orbital, as calculated in the same structure without that carrier.", "At a charge of −1, it has 7 O at 2.07 to 2.25 Å, where Hf had 7 O at 2.04 to 2.21 Å. At a charge of +1, it has 7 O at 2.06 to 2.25 Å, where Hf had 7 O at 2.04 to 2.21 Å, and lies 0.3 Å off the site, and one O atom has moved 0.9 Å off its site.", "The defect's own relaxation in HSE06 gained 0.04 eV at +1, 0.01 eV at 0 and 0.01 eV at −1. With self-interaction taken out, the study in r²SCAN traps a hole 0.97 eV from the valence-band top, at a charge of 0. Methods can differ by half an eV or more on such a carrier, even on one structure.", "The following capture's numbers are only for information, and aren't settled, since one of its two states isn't counted as stable. At a charge of 0 the defect can capture an electron from the conduction-band bottom, which frees 5.21 eV. The atoms then move, by 2.9 amu^½ Å in mass-weighted distance, and give 1.36 eV to phonons, so the emission peaks at 3.86 eV. Of that relaxation, 0.33 eV is the correction for the cell's size, mostly for the ions' polarisation beyond it. The motion and its forces are only those within the cell. By the forces that set off that motion, the phonons' mean energy is 52 meV, and so the Huang–Rhys factor is 26. That makes the band 0.63 eV wide at half its height in the cold, and 0.72 eV at 300 K. The two states' parabolas cross 2.7 eV up, which is the classical barrier to capture without light. Any error in HSE06's gap passes into these energies. This capture is at the level (0/−1), 0.76 eV above the valence-band top and 5.21 eV below the conduction-band bottom. That isn't among the levels above, since the state at a charge of 0 misses being stable by 0.31 eV where it comes nearest. In that state, with one unpaired electron and 73% of the atoms' spin on one O, it has 7 O at 2.13 to 2.20 Å, where Hf had 7 O at 2.04 to 2.21 Å.", "HSE06 often makes so wide a gap too narrow, by a few tenths of an eV or, in the widest, by over 2 eV, so levels may lie further from one edge or both than is given, and one just inside the true gap may be missed.", "The remaining notes are on the crystal's structure and ground state.", "The crystal lies 15 meV per atom above another structure of this formula, a measured one (COD 1528988) in space group P2_1/c."]}, "run_times": {"this_property": ["Our DFT code, r²SCAN single point (24 atoms, 48 k-points): 27 s on 4 vCPUs (AMD EPYC 7R43).", "Our DFT code, HSE06 single point with band energies (24 atoms, 18 k-points, bands at 8 k-points): 4.3 min on 16 vCPUs (Intel Xeon).", "Our DFT code, r²SCAN single point with band energies (24 atoms, 64 k-points, bands at 4 k-points): 20 s on 4 vCPUs (AMD EPYC).", "Our DFT code, r²SCAN DFPT Γ-point phonons, permittivity and Born charges with their ground state (24 atoms, 48 k-points, further k-points of its own for the field's response): 2.5 min on 4 vCPUs (AMD EPYC 9R05).", "pydefect, finite-size charge corrections, 39 runs: 2 to 4 s each on 4 vCPUs, summing to 1.9 min.", "Its runs, timed or not, include those on the perfect crystal, and the semilocal search for the defect's structures."]}}